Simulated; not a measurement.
{"formula": "LiAc2Pt4Si3", "space_group": "P-4m2", "property": "optical response and colour of a metal", "method": {"name": "r²SCAN", "program": "dft", "known_error": "In our tests on 21 metals, its reflectance near 633 nm missed the measured one by 4 percentage points in the median, but by 19 to 28 in copper, TiN and AuAl₂, and in an earlier test by 38 in VN."}, "notes": ["The spectrum is that of independent particles, without local fields or spin–orbit coupling. The free electrons' damping isn't calculated, but taken as 0.1 eV. The transitions between bands are smeared by 0.1 eV, and their lifetimes, which would smooth peaks and dips, are left out.", "A reflectance is a flat surface's at normal incidence, and the colour is that of its mirror reflection in daylight. They and ε are means over polarisations. The film is free-standing and has that mean ε, and the sunlight is AM1.5G. The sphere is far smaller than the wavelength, and a value for a range is a mean over photon energy. The dip is the lowest clear local minimum from 390 to 750 nm, and its place is only rough.", "The lowest plasmon is taken as the first energy at which ε₁ rises through zero with an ε₂ under 2, or under 5 if that zero is sharp. The strongest peak of energy loss can lie far higher. Over 8 eV ε₁ often grazes zero, so the plasmon can be many eV wide, and another zero could have counted. Its energy hasn't been tested against measurement."], "structure": {"cell": {"a": 4.356, "c": 10.087}, "sites": [["Li", "1a", 0, 0, 0], ["Ac", "2g", 0, 0.5, 0.2441], ["Pt", "1c", 0.5, 0.5, 0.5], ["Pt", "1d", 0, 0, 0.5], ["Pt", "2g", 0, 0.5, 0.8695], ["Si", "1b", 0.5, 0.5, 0], ["Si", "2g", 0, 0.5, 0.6242]], "relaxed_in": "r²SCAN", "starting_structure": "a calculated one from the Alexandria database"}, "values": {"unscreened_plasma_energy_of_free_electrons_eV": 3.86, "least_unscreened_plasma_energy_over_polarisations_eV": 2.64, "polarisation_of_plasmon_and_onset": "across c", "lowest_plasmon_eV": 13.37, "interband_onset_eV": null, "reflectance_percent": {"450 nm": 39, "550 nm": 48, "633 nm": 50, "650 nm": 49}, "permittivity_at_633_nm": {"ε1": -1.3, "ε2": 13}, "dip_in_reflectance": {"wavelength_nm": 420, "reflectance_percent": 28}, "interband_ε2": {"0.5 eV": 64, "0.75 eV": 51, "1 eV": 30, "1.25 eV": 22, "1.5 eV": 18, "2 eV": 13, "3 eV": 6.5, "5 eV": 7.9}, "plasmonic_quality_−ε1/ε2_at_633_nm": 0.1, "colour_CIELAB": {"L*": 75, "a*": -1, "b*": 11, "C*": 11}, "sunlight_absorbed_by_an_opaque_piece_percent": 45, "daylight_through_a_10_nm_film_percent": 38, "width_of_hyperbolic_range_eV": 0.0, "absorption_of_a_small_sphere_in_water_um2_per_um3": {"400 to 700 nm": 23, "700 to 1350 nm": 7.5}, "mean_interband_ε2_from_800_to_2500_nm": 34}, "ground_state": {"method": "r²SCAN", "program": "dft", "energy_above_hull_meV_per_atom": 0, "magnetic_order": "none"}, "notes_on_the_results": {"notes": ["The free electrons' plasma energy is 3.86 eV (4.3 across c and 2.6 along c). The plasmon is given for light polarised across c, where the crystal conducts best. That polarisation's ε₁ first rises through zero at 1.79 eV, but with an ε₂ of 11 that is too damped to count as a plasmon. The lowest zero that is sharp, or has little loss, is the plasmon at 13.37 eV. By axis, the lowest plasmons are: none under 8 eV (a zero at 1.79 eV is too damped) across c and 2.87 eV (a zero at 0.20 eV is too damped) along c.", "Up to 8 eV, the mean ε₂ of the transitions between bands has a local peak of 11 at 4.3 eV. For light polarised across c, the ε₂ of the transitions between bands is already over 1 at 0.3 eV, the lowest energy that is looked at, so no onset is given. A clear window, in which it stays under 1 just above the plasmon, is looked for only where the plasmon lies under 5 eV.", "At 633 nm, by axis, ε is 2.8 + 12i across c and −9.5 + 14i along c. Depending on the polarisation, it reflects 42% across c and 65% along c, a contrast of 22 points by the unrounded values.", "Between 0.5 and 5 eV, a small sphere of it in water absorbs with its most prominent peak at 2.76 eV, where its cross-section for each volume is 37 μm² per μm³ and ε is −2.0 + 4.7i for the polarisation that absorbs most. By 5 eV that cross-section has risen further, to 54. The sphere's plasmon needs ε₁ near −3.5 and a small ε₂.", "From 5.99 eV to 6.74 eV, ε₁ is negative for one polarisation and positive for another, and that is the widest of several such stretches. But to count as hyperbolic it has to be larger in size than ε₂ in both, and no such range is 0.05 eV wide. Within that stretch it comes nearest at 6.28 eV, where ε is 0.45 + 5.6i across c and −0.47 + 5.5i along c."]}, "run_times": {"this_property": ["r²SCAN single point with independent-particle optics (10 atoms, 294 k-points, 100 empty bands, k·p interpolation between the k-points): 38 min on 4 vCPUs (Intel Xeon)."]}}